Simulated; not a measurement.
{"formula": "InAlSb2", "space_group": "I-42d", "property": "vacancy", "of": {"defect": "In vacancy", "charge": 0}, "method": {"name": "r²SCAN+rVV10 supercell, relaxed in a fixed cell", "program": "dft", "known_error": "In 25 pure metals the vacancy's energy was 0.3 eV from the measured one on average and up to 1.1 eV off, and five vacancies other than O's in compounds with a gap were 0.2 to 1.1 eV too low; no alloy or metallic compound was checked, and of magnetic compounds only two oxides, whose O vacancies were 0.3 and 0.9 eV too high."}, "notes": ["It is in a supercell of 64 atoms that repeats every 12.7 Å.", "In the compound the chemical potential of In is at most its element's, and wherever it is lower, the vacancy costs less by as much.", "This functional tends to spread holes that may really be localised, with a distortion and a deep level, and no starting structure was made to localise a single one.", "Only the neutral defect was calculated, though in a crystal with a gap a charged one may cost less.", "The values leave out spin–orbit coupling.", "The remaining notes are on the crystal's structure and ground state.", "Without spin–orbit coupling, a narrow gap in r²SCAN+rVV10 of a compound of Sb, Te, Hg or Tl can be too wide as well as too narrow.", "With spin–orbit coupling a gap in r²SCAN+rVV10 is usually too narrow, so it needn't be nearer the real one than the gap without."], "values": {"formation_energy_with_its_atom_put_in_its_element_eV": 3.02, "the_same_with_no_atom_moved_eV": 3.44, "element_as": "fcc In (space group Fm-3m)", "change_of_net_moment_muB": null}, "structure": {"cell": {"a": 6.335, "c": 12.634}, "sites": [["In", "4a", 0, 0, 0], ["Al", "4b", 0, 0, 0.5], ["Sb", "8d", 0.271, 0.25, 0.125]], "relaxed_in": "r²SCAN+rVV10", "starting_structure": "a calculated one from the Alexandria database"}, "ground_state": {"method": "r²SCAN+rVV10", "program": "dft", "energy_above_hull_meV_per_atom": 0, "magnetic_order": "none"}, "notes_on_the_results": {"notes": ["Relaxing moves the nearest atoms: 4 Sb by 0.37 Å inwards.", "It has no moment in this cell, where both spins share an odd number of electrons equally, though a lone vacancy would have at least one unpaired. The crystal's gap in r²SCAN+rVV10 is 1.09 eV, and the vacancy leaves 3.0 holes in the valence band or near it.", "A learned potential (PET-OMat) gave DFT its first guess, and found no other low minimum by pushing the atoms around this vacancy. From the undistorted crystal, DFT reached the same energy. Two further starting structures for DFT had a new bond between two of the vacancy's anions. Those gave no clearly lower form."]}, "run_times": {"this_property": ["The learned potential PET-OMat, relaxations of a supercell with a vacancy (63 atoms, 1 defect position): 28 s on 16 vCPUs (AMD EPYC).", "r²SCAN+rVV10 relaxation in a fixed cell, 9 runs (9 k-points): from 37 s (64 atoms, 4 steps) to 2.5 min (63 atoms, spin-polarised, 5 steps) on 16 vCPUs (AMD EPYC), summing to 13 min.", "r²SCAN+rVV10 single point, 11 runs (63 atoms, spin-polarised): from 49 s to 2.0 min (both of those: 9 k-points) on 16 vCPUs (AMD EPYC), summing to 14 min.", "r²SCAN+rVV10 single point, 2 runs (8 atoms): 10 s (72 k-points) and 12 s (128 k-points) on 4 vCPUs (AMD EPYC).", "Together these used 7.2 vCPU-hours.", "Its runs, timed or not, include those on the perfect crystal, but not any shared ones behind its element's energy."]}}